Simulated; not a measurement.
{"formula": "DyAuIn", "space_group": "P-62m", "property": "orbital make-up of the electronic states", "method": {"name": "r²SCAN, with Löwdin's projections of the states", "program": "our DFT code", "known_error": "In our tests on 61 crystals, our DFT code and VASP agreed within 0.05 eV on a centre and 1 point on a share nine times in ten, but another choice of orbitals often changes a share by 10 to 60% of itself, and typically moves a centre by 0.1 eV, or by 0.3 for an early metal's d and 0.7 for a metal's p."}, "notes": ["Our DFT code projects the states on free atoms' orbitals, made orthogonal by Löwdin's method, and our own script averages over energy, so counts and shares are approximate.", "A shell's centre is the mean energy of the middle 80% of its filled states, over all its element's atoms, and its marks are the means around their 10% and 90% points. Its count includes its share of the bonds, so a formally empty shell has one too.", "Energies are from the Fermi level, and states are counted down to −12 eV, or −17 for Dy 5d, In 5s and In 5p. A shell may have gaps between its marks, so its centre is a mean and needn't be a level. Weight in a distant band can pull a mark far out, and the centre too.", "Densities of states are of both spins, and are converged to about 5%, except beside narrow peaks and in dips. Those at the Fermi level are averaged over about 0.1 eV, so beside a steep edge they take in its tail.", "The rest of the states lies in shells that aren't named, such as most elements' outer s, or in no orbital, as between the atoms. Most metals' empty p shells aren't projected on, so their neighbours' counts and shares take in part of that weight.", "The d shell of Dy is wide enough to take in part of the neighbours' states, so its weight in the filled states and at the Fermi level can be too high.", "These states are calculated without spin–orbit coupling, which would split Au 5d and In 5p.", "The remaining notes are on the crystal's structure and ground state.", "Dy is calculated as trivalent, with its 4f electrons held in the core, so their moment and levels are left out. Its PAW file is pslibrary's, regenerated with an added f projector that was set by agreement with VASP.", "The ground state's values with spin–orbit coupling are our DFT code's without it, plus the changes that VASP finds in r²SCAN, since our DFT code can't add it with our PAW files that hold 4f electrons in the core."], "caution": "The crystal's structure or ground state is in some doubt; see the notes after the results.", "structure": {"cell": {"a": 7.738, "c": 3.919}, "sites": [["Dy", "3f", 0.4034, 0, 0], ["Au", "1a", 0, 0, 0], ["Au", "2d", "1/3", "2/3", 0.5], ["In", "3g", 0.7378, 0, 0.5]], "relaxed_in": "r²SCAN", "starting_structure": "a measured one from the Crystallography Open Database"}, "values": {"filled_shells": {"Dy 5d": {"electrons_per_atom": 2.1, "centre_eV": -2.61, "lower_mark_eV": -6.3, "upper_mark_eV": -0.4}, "Au 5d": {"electrons_per_atom": 9.5, "centre_eV": -5.31, "lower_mark_eV": -6.0, "upper_mark_eV": -4.5}, "In 5s": {"electrons_per_atom": 1.2, "centre_eV": -6.07, "lower_mark_eV": -8.5, "upper_mark_eV": -2.3}, "In 5p": {"electrons_per_atom": 2.4, "centre_eV": -2.83, "lower_mark_eV": -6.5, "upper_mark_eV": -0.6}}, "states_at_the_fermi_level_per_eV_per_atom": 0.33, "mean_states_per_eV_per_atom_in_ranges_from_the_fermi_level": {"−1.5 to 0 eV": 0.52, "−0.3 to 0 eV": 0.37, "0 to 0.3 eV": 0.26, "0 to 1.5 eV": 0.51}, "shares_at_the_fermi_level_percent": {"Dy 5d": 51, "In 5p": 26, "Au 5d": 5, "In 5s": 2, "the rest": 15}, "states_at_the_fermi_level_per_eV_per_atom_of_its_element": {"Dy 5d": 0.51, "Au 5d": 0.054, "In 5s": 0.023, "In 5p": 0.26}}, "ground_state": {"method": "r²SCAN", "program": "our DFT code", "energy_above_hull_meV_per_atom": 0, "magnetic_order_without_4f_moments": "none"}, "notes_on_the_results": {"notes": ["Within 1.5 eV of the Fermi level the density of states, per eV and atom and averaged over about 0.1 eV, is highest (0.74) at −0.65 eV. It stays above half of that from −1.58 to −0.18 eV, which reaches beyond those 1.5 eV. Within 1.5 eV of the Fermi level it is lowest (0.22) at +0.30 eV.", "The remaining notes are on the crystal's structure and ground state.", "Learned potentials relaxed some other structures of this formula and put them higher, and DFT didn't calculate them, so one may still be lower."]}, "run_times": {"this_property": ["Our DFT code, r²SCAN single point with density of states (9 atoms, 324 k-points, 1,700-point k-mesh for the density of states): 28 s on 16 vCPUs (AMD EPYC)."]}}